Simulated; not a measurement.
{"property": "migration barrier of a dopant or an impurity", "host": "SnO2", "host_structure": "rutile", "guest": "P", "defect": "interstitial P", "charge": 5, "unpaired_electrons": 0, "choice_of_charge": "A rough first look in r²SCAN tried the charges +5, +3, +1 and −1, and set aside −1, for which it had no lowest form that held its carriers. This one was taken as the lowest of the rest over part of the gap. It needn't be the stable one at a given Fermi level.", "definition": "The highest point of the lowest path that was found on which the guest can travel without end in at least one direction, counted from the defect's lowest form (a form is a relaxed local minimum), at a fixed charge and spin. As for diffusion in equilibrium, the path needn't pass through that form, though a guest that starts there has to get out of it first. The guest may take a host atom's site while that atom stays beside it (within 3.3 Å for the lowest form, unless the path has a lower one, and about 4.7 Å on the way, or 0.3 Å more in the larger cell). It leaves out the energy to form the defect, and any trapping at others.", "method": "Plane-wave PAW DFT in our DFT code, on the host's r²SCAN lattice, with the supercell fixed and all atoms free. Forms were relaxed from many starts and joined by climbing-image elastic bands, in r²SCAN at 420 eV, in 72 sites with one mean-value k-point. The search then went on from its low forms and hops in 270 sites with one mean-value k-point. In all it took 147 relaxations and 113 bands in r²SCAN. r²SCAN's barrier is from single points on the deciding structures, at 520 eV with 2×2×2 k-points. HSE06's adds to each of those the change from r²SCAN to HSE06 in the 72-site cell, where both relaxed the forms and the bands. HSE06 had no search of its own. The barrier has no spin polarisation. Single points at 420 eV, with the searches' k-points, then tested the lowest form and the highest saddle against r²SCAN's triplet and, if that lay under 2.5 eV above, against a start with opposite spins. Warnings about magnetism can come from those. A charged cell has a uniform background, and no correction, which would nearly cancel in a barrier. There is no zero-point, thermal, spin–orbit or added dispersion term.", "known_errors": "Against measured barriers of interstitials, r²SCAN missed 13 in covalent semiconductors, mostly silicon, by 0.11 eV on average (at worst 0.75 too low); 5 of H, Li and He in TiO₂, SnO₂ and In₂O₃ by 0.42 eV on average (at worst 1.15 too low); and 10 loosely measured ones, most in nitrides, by 0.43 eV on average (at worst 1.15 too low). HSE06 did about as well. None was of a halogen or in HfO₂, ZrO₂ or Al₂O₃, and a measured barrier can include trapping or be along a harder direction. The search can miss a lower form or path. A second one, with other random starts and twice the effort, moved 3 of 97 barriers by over 0.1 eV. VASP, on the same structures, came within 0.02 eV of 18 r²SCAN barriers of closed-shell defects in hosts with a gap, on average, and 0.11 at worst.", "doubts": ["Some of these results are doubtful; see the notes after them."], "migration_barrier_eV": {"r2SCAN": 1.42, "HSE06": 1.41}, "r2SCAN_barrier_is_for_travel": "along [0 0 1]", "directions": {"about": "These are r²SCAN's as relaxed, and those by extent count from form A. Directions and planes are in the conventional cell, and stand for their equivalents, which together may span more dimensions than one path does. All but the lowest had a lighter search, and so are upper bounds.", "r2SCAN_barriers_by_extent_of_travel_eV": {"along [0 0 1]": 1.42, "in all three dimensions": 3.3}}, "path": {"about": "Structures and energies here are r²SCAN's as relaxed, before the final single points, and energies count from form A. A letter stands for all of a form's copies by symmetry, and a hop may be taken either way. Up to five of the lowest forms are listed, with those on the path. Other atoms than those named may lie well off their sites.", "forms": {"A": {"r2SCAN_energy_eV": 0.0, "is": "P between the sites, with a displaced Sn atom 3.5 Å from it. Nearest to the guest are 4 O at 1.53 to 1.61 Å."}, "B": {"r2SCAN_energy_eV": 0.86, "is": "P between the sites. Nearest to the guest are 4 O at 1.55 Å."}, "C": {"r2SCAN_energy_eV": 1.07, "is": "P between the sites. Nearest to the guest are 6 O at 1.68 to 1.75 Å."}, "D": {"r2SCAN_energy_eV": 1.13, "is": "P 0.8 Å from a site of Sn, with a displaced Sn atom 3.0 Å from it. Nearest to the guest are 4 O at 1.53 to 1.60 Å."}, "E": {"r2SCAN_energy_eV": 1.15, "is": "P between the sites. Nearest to the guest are 5 O at 1.59 to 1.73 Å."}, "F": {"r2SCAN_energy_eV": 3.13, "is": "P between the sites, with a displaced Sn atom 3.2 Å from it. Nearest to the guest are 4 O at 1.50 to 1.57 Å."}}, "hops": [{"hop": 1, "between": ["B", "E"], "largest_moves": "P by 0.7 Å, O by 0.6 Å and Sn by 0.6 Å", "r2SCAN_energies_along_it_eV": [0.86, 1.05, 1.42, 1.17, 1.15], "is_the_highest": true}, {"hop": 2, "between": ["A", "E"], "largest_moves": "Sn by 1.0 Å and P by 0.5 Å", "r2SCAN_energies_along_it_eV": [0.0, 0.13, 0.6, 1.2, 1.15]}], "a_sequence_of_hops_that_repeats": [1, 2, 2, 1], "at_the_highest_saddle": "Nearest to the guest are 4 O at 1.57 to 1.63 Å."}, "r2SCAN_as_relaxed_by_sites_in_the_supercell_eV": {"72": 0.81, "270": 1.42, "72, for the larger cell's form and saddle": 0.81}, "structures": {"about": "The cells are the host's r²SCAN ones. The atoms are those within 4.5 Å of the guest, in Å from it, as r²SCAN relaxed them. The saddle needn't lie beside the lowest form.", "space_group": "P4_2/mnm (136)", "conventional_cell_ang": [[4.76, 0.0, 0.0], [0.0, 4.76, 0.0], [0.0, 0.0, 3.2]], "supercell_ang": [[14.28, 0.0, 0.0], [0.0, 14.28, 0.0], [0.0, 0.0, 16.002]], "lowest_form": ["P 0.00 0.00 0.00", "O -1.53 0.00 0.00", "O 0.53 -0.59 -1.32", "O 0.53 -0.59 1.32", "O 0.78 1.41 0.00", "Sn 2.25 0.79 1.69", "Sn 2.25 0.79 -1.69", "O 2.98 -0.07 0.00", "O -1.30 2.26 1.58", "O -1.30 2.26 -1.58", "O 1.41 -2.93 0.00", "Sn -0.46 3.30 0.00", "O -1.32 -2.63 1.57", "O -1.32 -2.63 -1.57", "Sn -2.81 0.85 -1.67", "Sn -2.81 0.85 1.67", "Sn -0.43 -3.48 0.00", "O -1.78 -0.15 -3.13", "O -1.78 -0.15 3.13", "Sn -0.42 -1.68 3.19", "Sn -0.42 -1.68 -3.19", "O 1.11 1.64 -3.14", "O 1.11 1.64 3.14", "O -3.63 1.67 0.00", "O 0.62 4.03 -1.56", "O 0.62 4.03 1.56", "O 2.95 -0.21 -3.24", "O 2.96 -0.21 3.24", "O 1.14 -3.00 3.10", "O 1.14 -3.00 -3.10", "O 3.49 2.32 1.57", "O 3.49 2.32 -1.57", "O -4.14 -0.68 -1.58", "O -4.14 -0.68 1.58"], "highest_saddle": ["P 0.00 0.00 0.00", "O -1.00 0.71 -0.98", "O -0.78 -1.34 0.38", "O 0.97 1.19 0.42", "O 1.16 -0.76 -0.85", "O -1.16 0.70 1.64", "O 1.57 -0.95 1.91", "Sn -2.75 -0.15 0.49", "Sn 2.84 -0.07 0.50", "Sn 0.13 2.62 -1.32", "Sn 0.13 -2.69 -1.29", "Sn 0.07 2.43 2.05", "O -0.76 -1.53 -2.74", "O 1.03 1.43 -2.74", "Sn 0.23 -2.55 2.08", "O -0.77 3.23 0.37", "O -3.13 -1.01 -1.23", "O 1.05 -3.33 0.38", "O 3.37 0.85 -1.19", "Sn -2.29 -0.15 -2.89", "Sn 2.57 0.06 -2.88", "O 0.99 1.37 3.54", "O -0.73 -1.51 3.56", "O -3.18 -1.08 2.13", "O -3.74 1.50 0.38", "O 3.44 0.93 2.07", "Sn -2.22 -0.11 3.65", "O 1.67 3.81 -1.19", "O -1.39 -3.92 -1.19", "O 4.01 -1.61 0.39", "Sn 2.49 -0.07 3.63", "O -0.89 3.22 -2.88"]}, "notes_on_the_results": {"doubts": ["r²SCAN's barrier changed by +0.60 eV from the smaller supercell to the larger, so it may not be converged in the cell's size."]}, "warnings_in_any_run_including_those_set_aside": {"cutoff_below_recommended": "The cutoff of 420 eV is below the recommended 500 eV.", "lost_moment": "An atom or the cell lost its initial magnetic moment.", "neb_end_point": "The first end point is at least 0.236 eV higher than another geometry on the same side of the energy maximum, so the barrier from this end point is underestimated."}, "run_times": ["a first look at one charge, with several r²SCAN relaxations side by side, in our DFT code (73 atoms): 207 s on 16 vCPUs (AMD EPYC).", "a stretch of the search, which is many r²SCAN relaxations and elastic bands, in our DFT code, 3 runs (73 to 271 atoms): 3,252 to 6,410 s each on 16 vCPUs (AMD EPYC).", "r²SCAN single point, in our DFT code, 2 runs (73 atoms): 15 s each on 16 vCPUs (AMD EPYC).", "r²SCAN single point, at the higher cutoff and on the finer mesh, in our DFT code, 2 runs (271 atoms): 341 to 367 s each on 16 vCPUs (AMD EPYC).", "relaxations in r²SCAN and then in HSE06, in our DFT code (73 atoms): 70 s on 16 vCPUs (AMD EPYC).", "elastic bands in r²SCAN and then in HSE06, with their ends' relaxations, in our DFT code (73 atoms): 223 s on 16 vCPUs (AMD EPYC).", "HSE06 single point, in our DFT code (73 atoms): 47 s on 16 vCPUs (AMD EPYC).", "r²SCAN single points that test a closed shell against spin-polarised states, in our DFT code, 3 runs (73 to 271 atoms): 35 to 658 s each on 16 vCPUs (AMD EPYC)."]}